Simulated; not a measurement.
{"material": "amorphous Hf₈₈Ba₁₂ oxynitride with 41% N", "nominal_atomic_percent": {"Ba": 4.69, "Hf": 34.37, "N": 24.99, "O": 35.95}, "how_its_cells_were_made": "The learned potential PET-MAD-S 1.6 cooled 6 melts of about 100 atoms (starting temperature 4300 to 4500 K) at 95 to 99 K/ps, with its pressure corrected to DFT's, to 45% of their starting temperature, and then to 300 K in a few ps. VASP, in r²SCAN+rVV10 without spin, then relaxed each glass's atoms and volume at 0 K. Springs kept the hot anions from pairing. So fast a quench leaves more disorder than a real glass has, and the composition may really crystallise or unmix.", "cell": "Number 2 of 6. One cell's values scatter about the glass's.", "atoms_in_the_cell": {"Ba": 4, "Hf": 36, "N": 26, "O": 37}, "structure": {"method": "A learned potential's quench, last relaxed in r²SCAN+rVV10 by our DFT code.", "cubic_cell_side_angstrom": 11.218, "positions_angstrom": {"Ba": [[6.41, 11.03, 1.42], [8.64, 9.78, 9.08], [5.11, 3.42, 5.65], [2.68, 1.74, 2.08]], "Hf": [[9.26, 5.71, 3.8], [5.84, 7.43, 0.34], [2.85, 5.96, 10.81], [3.61, 8.88, 2.05], [7.61, 2.79, 3.21], [11.1, 6.84, 8.26], [4.09, 9.27, 9.46], [1.47, 0.26, 9.71], [6.15, 3.94, 0.72], [1.86, 1.81, 6.42], [0.88, 8.36, 10.78], [8.97, 1.74, 10.9], [3.47, 7.43, 5.66], [2.41, 4.92, 7.79], [7.69, 6.11, 6.6], [0.84, 7.7, 2.76], [7.33, 0.13, 5.15], [7.34, 2.52, 8.41], [3.79, 11.07, 4.86], [1.75, 9.46, 7.21], [10.64, 2.14, 3.97], [9.81, 8.97, 5.62], [5.1, 0.49, 7.76], [8.39, 5.03, 9.58], [0.4, 3.18, 9.87], [5.93, 8.83, 6.84], [7.05, 7.97, 3.73], [4.67, 5.76, 2.93], [9.09, 7.26, 0.65], [1.84, 5.0, 4.35], [9.97, 4.0, 7.04], [3.71, 2.44, 9.84], [0.77, 10.54, 4.2], [11.08, 4.35, 1.67], [10.61, 10.36, 1.48], [5.29, 5.84, 8.68]], "N": [[8.55, 7.25, 5.11], [1.97, 1.0, 4.59], [9.5, 3.71, 2.96], [1.67, 6.6, 9.27], [6.85, 4.57, 7.97], [10.74, 8.23, 1.19], [9.38, 3.23, 8.8], [6.31, 4.36, 2.81], [2.29, 7.57, 0.85], [9.3, 5.88, 7.83], [3.67, 0.3, 9.37], [11.17, 8.47, 7.09], [3.82, 1.31, 6.47], [2.55, 9.46, 5.28], [8.22, 6.78, 2.4], [3.85, 8.61, 7.44], [11.11, 0.6, 2.77], [5.62, 7.35, 5.25], [3.79, 4.56, 9.41], [5.52, 10.57, 5.87], [5.38, 7.73, 2.37], [4.52, 7.25, 10.02], [0.05, 5.83, 3.27], [0.73, 10.38, 0.01], [2.84, 6.82, 3.66], [10.82, 8.8, 3.88]], "O": [[1.77, 6.23, 6.14], [7.53, 9.9, 3.64], [10.53, 10.87, 5.55], [6.99, 1.42, 6.8], [4.16, 5.79, 7.01], [2.44, 3.79, 6.01], [4.21, 10.66, 2.88], [10.87, 1.29, 9.67], [0.98, 3.4, 3.06], [2.01, 9.4, 9.28], [3.53, 4.22, 3.61], [7.56, 8.41, 11.18], [9.05, 11.14, 0.54], [1.28, 0.14, 7.6], [9.64, 5.44, 11.19], [7.52, 3.35, 10.47], [0.35, 4.64, 8.11], [10.46, 2.93, 0.37], [4.73, 2.6, 0.38], [2.0, 2.81, 8.47], [6.75, 5.71, 10.73], [10.29, 7.79, 9.82], [6.21, 1.41, 3.94], [5.38, 2.29, 8.69], [4.63, 9.34, 0.34], [11.15, 2.84, 5.86], [8.57, 4.5, 5.52], [7.98, 9.72, 6.45], [8.75, 1.57, 4.49], [6.79, 7.3, 8.0], [7.53, 2.2, 1.35], [1.31, 4.55, 0.14], [7.75, 0.89, 9.55], [1.76, 9.6, 2.58], [5.88, 9.9, 8.66], [4.59, 5.44, 0.97], [1.92, 1.97, 10.82]]}}, "density": {"method": "The volume that VASP's r²SCAN+rVV10 gave after the learned potential's quench.", "known_error": "It was 4% from the measured density (root mean square) in 45 oxide glasses and dense films.", "g_per_cm3": 9.33}, "thermal_conductivity": {"method": "Calculated by the harmonic theory of Allen and Feldman, in r²SCAN+rVV10 without spin, by our plane-wave PAW DFT code. That relaxed the cell's atoms again at its volume, to 0.003 eV/Å, and found its force constants by perturbation theory, at 500 eV and Γ. They were interpolated to 4×4×4 wavevectors, with the long-ranged forces of the Born charges. A mode's diffusivity sums its couplings to the others by the heat flux, and we gave that sum's delta function a Gaussian's standard deviation of 1 meV, which is four spacings of the lower half of the modes. The modes have Bose–Einstein statistics, and the structure is frozen at every temperature. Anharmonicity, the long free paths of sound waves, any electrons' heat and a film's interfaces are left out.", "known_error": "It usually reads low, and it failed its check on films. For about 55 bulk oxide glasses at room temperature, it gave a median 0.8 of the measured value, and 0.65 to 1.1 for eight in ten. About a quarter of those were measured as diffusivities, which we multiplied by our own heat capacities. For 19 oxide and nitride films the median was 0.8 too, but that range was 0.5 to 1.6, and it predicted the changes between one laboratory's films no better than assuming none. In–Zn and In–Ga–Zn oxides read 0.45 to 0.75, and no oxide of Hf or Zr could be checked. Other temperatures are nearly unchecked, and the cold values can be much lower still, as Si₃N₄'s was at 100 K.", "at_300_k_w_per_m_k": 0.72, "along_x_y_and_z_at_300_k_w_per_m_k": [0.719, 0.728, 0.715], "by_temperature_w_per_m_k": {"100 K": 0.38, "150 K": 0.504, "200 K": 0.6, "250 K": 0.67, "300 K": 0.72, "400 K": 0.784, "500 K": 0.819, "600 K": 0.84}}, "dielectric_response": {"method": "Perturbation theory in r²SCAN+rVV10 by our DFT code, on a shifted 2×2×2 mesh, with the ions' part from the harmonic modes at Γ. One soft mode can dominate that part in a cell.", "known_error": "These weren't themselves checked against measurements. In 356 oxide cells both constants were a median 2% above those of a method in VASP, whose static constant erred by about 25% against measured oxides. That one was 1.6 to 1.8 times too high for five of nine films with much La or Zr, and only 0.4 to 0.6 of the four highest measured constants, those of Nb₂O₅, SrTa₂O₆, LaLuO₃ and a bismuth borate.", "electronic_dielectric_constant": 5.46, "static_dielectric_constant": 23.9, "mean_born_charges_e": {"Ba": 2.95, "Hf": 4.78, "N": -3.3, "O": -2.65}}, "run_times": ["r²SCAN+rVV10 relaxation, perturbation theory with a field and Allen–Feldman sums in our DFT code (103 atoms): 1,956 s on 16 vCPUs (Intel Xeon)."]}